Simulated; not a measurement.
{"material": "Hf0.5Zr0.5O2 with Tb on 6.25% of the cation sites and compensating vacancies on 1.56% of the O sites, stress-free", "wanted": "its permittivity, stiffness and piezoelectric constants", "series": ["Hf0.5Zr0.5O2 with 2 X on cation sites and 1 anion vacancy, in a cell of 32 formula units, stress-free: the element X changes", "Fluorite oxides with 2 Tb on cation sites and 1 anion vacancy, in a cell of 32 formula units, stress-free: the host changes", "Hf0.5Zr0.5O2 with 2n Tb on cation sites and n anion vacancies, in a cell of 32 formula units, stress-free: the number n changes"], "method": "Plane-wave PAW DFT in our DFT code, at 0 K, in a neutral periodic cell of 32 formula units, Hf15Zr15Tb2O63, with a smooth cutoff centred at 570 eV (510 in HSE06). Structures were searched with the learned potential PET-MAD, and relaxed on the forces of r²SCAN+rVV10. The cations are in one fixed quasi-random arrangement. Vacancies and guest anions are on the lowest sites that a search of each stress-free phase found. The search for the tetragonal phase leans against forms in which Hf and Zr lose their eighth bond, so such a form can lie lower. The cell's edges are relaxed and its angles held, but for the monoclinic one. The 4f shell of Tb is held in the core. Values in r²SCAN, PBEsol, LDA and HSE06 are each relaxed again in that functional, on its own lattice. Gaps are between the last filled and the first empty level on four k-points that include Γ, after a search for lower electronic states. Optical permittivities and Born charges are by perturbation theory, on k-points that our DFT code refines. The ions' harmonic response, the stiffness and the Berry phases are by finite differences on the k-point (¼, ¼, ¼), and in HSE06 on those four points.", "definitions": "Permittivities are relative and at fixed strain, stiffnesses are at fixed field, and piezoelectric constants are the proper ones. All are those of one domain, with no part from moving walls, hopping defects or a change of phase. Axes 1, 2 and 3 are x, y and z, which lie along or near each cell's a, b and c. In the polar phase a is the long axis, and c points along the polarisation as counted from the fluorite structure. The tetragonal phase has a cell like the fluorite's, and its fourfold axis is that of its largest shift, which is usually a. d33f is along c, with the plane across it clamped. A mean is a third of the trace. The effective polar frequency is that at which one vibration with all the Born charges' strength would give the ions' part of the permittivity. The shifts are means along axis 3, for a field or a strain along it, and linearity is tested only there. Coordinations are Hoppe's effective ones.", "known_errors": ["Mean errors of r²SCAN+rVV10 against measurements at room temperature, with marks that were set beforehand: monoclinic and polar fluorites' static permittivity, 17% on 4 values (mark 25%); bulk yttria-stabilised zirconia's static permittivity, 21% on 4 values (mark 20%) and 44% on 1 change with doping, which misses; doped tetragonal and cubic films' static permittivity, 41% on 6 values (mark 25%), which misses; yttria-stabilised zirconia's optical permittivity, 9% on 1 value (mark 10%).", "For HfO2 and its alloys alone, the sizes were off by these amounts: static permittivity −31 to +145% (8 values).", "For ZrO2 and its alloys alone, the sizes were off by these amounts: static permittivity −11 to +27% (6 values); optical permittivity +9% (1 value).", "Laboratories differ by up to about half on these permittivities. Stiffnesses, piezoelectric constants, strained films and uncompensated vacancies weren't checked against measurements.", "Against denser k-meshes, in one or two doped cells, the semilocal permittivities, stiffnesses and e33 moved by 0.2% at most, and the shears' e by under 2%, but the one k-point splits tetragonal HfO2's two equal principal values by up to 6%.", "In 16 polar cells VASP, along our DFT code's patterns of shifts, differed on average by 2.9% in the ions' part of ε33, 3.7% in e33 and 0.6% in C33.", "In 3 doped hafnias, the standard deviation between two or three quasi-random arrangements was 0 to 2% in the monoclinic phase's mean static permittivity, 1 to 5% in the polar one's, 18 to 39% in the tetragonal one's and 7 to 43% in e33.", "In 5 doped zirconias, the standard deviation between two or three quasi-random arrangements was 0 to 1% in the monoclinic phase's mean static permittivity, 1 to 10% in the polar one's, 2 to 7% in the tetragonal one's and 3 to 32% in e33."], "doubts": ["Some of these results are doubtful; see the notes after them."], "phases": {"polar orthorhombic (Pca2₁)": {"mean_static_permittivity": {"r²SCAN+rVV10": 23.0, "r²SCAN": 23.8, "PBEsol": 24.3, "LDA": 22.9, "HSE06": 22.9}, "static_permittivity_11_22_33": {"r²SCAN+rVV10": [20.0, 24.2, 24.9], "r²SCAN": [20.5, 25.2, 25.6], "PBEsol": [21.1, 26.1, 25.7], "LDA": [20.0, 24.5, 24.3], "HSE06": [19.7, 24.1, 24.8]}, "mean_optical_permittivity": {"r²SCAN+rVV10": 4.83, "r²SCAN": 4.81, "PBEsol": 5.26, "LDA": 5.26, "HSE06": 4.49}, "e33_C_per_m2": {"r²SCAN+rVV10": -1.49, "r²SCAN": -1.31, "PBEsol": -1.37, "LDA": -1.57, "HSE06": -1.25}, "e31_C_per_m2": {"r²SCAN+rVV10": -1.34, "r²SCAN": -1.59, "PBEsol": -1.26, "LDA": -0.93, "HSE06": -1.64}, "e32_C_per_m2": {"r²SCAN+rVV10": -1.63, "r²SCAN": -1.6, "PBEsol": -1.52, "LDA": -1.5, "HSE06": -1.51}, "e15_C_per_m2": {"r²SCAN+rVV10": -0.19, "r²SCAN": -0.25, "PBEsol": -0.19, "LDA": -0.11, "HSE06": -0.27}, "e24_C_per_m2": {"r²SCAN+rVV10": 0.65, "r²SCAN": 0.64, "PBEsol": 0.69, "LDA": 0.72, "HSE06": 0.56}, "d33_pm_per_V": {"r²SCAN+rVV10": -2.6, "r²SCAN": -1.8, "PBEsol": -2.4, "LDA": -3.2, "HSE06": -1.6}, "d31_pm_per_V": {"r²SCAN+rVV10": -1.7, "r²SCAN": -2.9, "PBEsol": -1.7, "LDA": -0.1, "HSE06": -3.4}, "d32_pm_per_V": {"r²SCAN+rVV10": -2.8, "r²SCAN": -2.6, "PBEsol": -2.7, "LDA": -2.7, "HSE06": -2.2}, "d15_pm_per_V": {"r²SCAN+rVV10": -2.3, "r²SCAN": -3.3, "PBEsol": -2.5, "LDA": -1.3, "HSE06": -3.6}, "d24_pm_per_V": {"r²SCAN+rVV10": 7.5, "r²SCAN": 7.6, "PBEsol": 8.6, "LDA": 8.5, "HSE06": 6.4}, "d33f_pm_per_V": {"r²SCAN+rVV10": -4.04, "r²SCAN": -3.5, "PBEsol": -3.83, "LDA": -4.24, "HSE06": -3.23}, "C11_C22_C33_GPa": {"r²SCAN+rVV10": [373, 382, 375], "r²SCAN": [351, 381, 379], "PBEsol": [358, 368, 363], "LDA": [393, 387, 375], "HSE06": [346, 392, 390]}, "C23_C13_C12_GPa": {"r²SCAN+rVV10": [125, 116, 149], "r²SCAN": [125, 107, 138], "PBEsol": [125, 115, 146], "LDA": [132, 132, 165], "HSE06": [128, 104, 136]}, "C44_C55_C66_GPa": {"r²SCAN+rVV10": [87, 82, 118], "r²SCAN": [85, 76, 113], "PBEsol": [81, 77, 111], "LDA": [85, 85, 120], "HSE06": [88, 75, 113]}, "Hill_bulk_and_shear_moduli_GPa": {"r²SCAN+rVV10": [212, 105], "r²SCAN": [206, 102], "PBEsol": [207, 99], "LDA": [223, 105], "HSE06": [206, 103]}, "gap_eV": {"r²SCAN+rVV10": 3.77, "r²SCAN": 3.84, "PBEsol": 3.37, "LDA": 3.33, "HSE06": 4.95}, "lattice_constants_A": {"r²SCAN+rVV10": [5.267, 5.057, 5.093], "r²SCAN": [5.283, 5.069, 5.109], "PBEsol": [5.258, 5.052, 5.086], "LDA": [5.211, 5.014, 5.044], "HSE06": [5.273, 5.064, 5.103]}, "what_explains_them_in_r²SCAN+rVV10": {"volume_per_cation_site_A3": 33.91, "density_g_per_cm3": 8.22, "by_element": {"Tb": {"coordination": 6.4, "bond_A": 2.281, "bader_charge_e": 2.19, "mean_born_charge_e": 4.01, "shift_against_O_pm_per_MV_per_cm": 1.09, "shift_against_O_pm_per_percent_of_strain": -1.96}, "Hf": {"coordination": 6.7, "bond_A": 2.131, "bader_charge_e": 2.73, "mean_born_charge_e": 5.22, "shift_against_O_pm_per_MV_per_cm": 0.81, "shift_against_O_pm_per_percent_of_strain": -1.08}, "Zr": {"coordination": 6.6, "bond_A": 2.142, "bader_charge_e": 2.69, "mean_born_charge_e": 5.29, "shift_against_O_pm_per_MV_per_cm": 0.85, "shift_against_O_pm_per_percent_of_strain": -1.06}, "O": {"coordination": 3.4, "bond_A": 2.141, "bader_charge_e": -1.36, "mean_born_charge_e": -2.63}}, "largest_shear_stress_that_the_held_shape_leaves_GPa": 0.6, "anions'_mean_polar_shift_A": 0.274, "vacancies'_and_guest_anions'_sites": [{"what": "anion vacancy", "bonded_sites": ["Hf", "Tb", "Zr"], "nearest_dopant_A": 2.0}], "effective_polar_frequency_per_cm": 302, "ions'_part_of_the_permittivity_33": {"linear": 20.1, "between fields of ±1 MV/cm": 20.1}, "with_the_ions_clamped": {"e33_C_per_m2": 0.6, "C33_GPa": 428}, "ions'_part_of_e33_C_per_m2": {"linear": -2.09, "between strains of ±0.5%": -2.09}}}, "tetragonal (P4₂/nmc)": {"mean_static_permittivity": {"r²SCAN+rVV10": 47.2, "r²SCAN": 62.1, "PBEsol": 49.4, "LDA": 38.5, "HSE06": 52.0}, "static_permittivity's_principal_values": {"r²SCAN+rVV10": [20.9, 54.5, 66.3], "r²SCAN": [20.8, 70.5, 95.0], "PBEsol": [22.6, 56.4, 69.4], "LDA": [23.5, 41.7, 50.1], "HSE06": [21.1, 61.3, 73.5]}, "mean_optical_permittivity": {"r²SCAN+rVV10": 4.89, "r²SCAN": 4.86, "PBEsol": 5.33, "LDA": 5.35, "HSE06": 4.56}, "Hill_bulk_and_shear_moduli_GPa": {"r²SCAN+rVV10": [199, 70]}, "gap_eV": {"r²SCAN+rVV10": 4.65, "r²SCAN": 4.68, "PBEsol": 4.11, "LDA": 4.06, "HSE06": 5.84}, "lattice_constants_A": {"r²SCAN+rVV10": [5.17, 5.083, 5.094], "r²SCAN": [5.196, 5.095, 5.105], "PBEsol": [5.154, 5.075, 5.087], "LDA": [5.09, 5.034, 5.049], "HSE06": [5.177, 5.087, 5.096]}, "share_of_Hf_and_Zr_with_eight_bonds_of_those_that_vacancies_allow": {"r²SCAN+rVV10": 0.99, "r²SCAN": 0.95, "PBEsol": 0.99, "LDA": 0.99, "HSE06": 0.95}, "what_explains_them_in_r²SCAN+rVV10": {"volume_per_cation_site_A3": 33.47, "density_g_per_cm3": 8.328, "by_element": {"Tb": {"coordination": 7.8, "bond_A": 2.333, "bader_charge_e": 2.22, "mean_born_charge_e": 4.03, "shift_against_O_pm_per_MV_per_cm": 1.86}, "Hf": {"coordination": 6.6, "bond_A": 2.137, "bader_charge_e": 2.73, "mean_born_charge_e": 5.28, "shift_against_O_pm_per_MV_per_cm": 2.26}, "Zr": {"coordination": 6.9, "bond_A": 2.162, "bader_charge_e": 2.7, "mean_born_charge_e": 5.4, "shift_against_O_pm_per_MV_per_cm": 2.1}, "O": {"coordination": 3.4, "bond_A": 2.159, "bader_charge_e": -1.36, "mean_born_charge_e": -2.67}}, "largest_shear_stress_that_the_held_shape_leaves_GPa": 0.5, "anions'_mean_tetragonal_shift_along_a_b_c_A": [0.22, 0.01, 0.06], "vacancies'_and_guest_anions'_sites": [{"what": "anion vacancy", "bonded_sites": ["Hf", "Hf", "Zr", "Zr"], "nearest_dopant_A": 4.0}], "effective_polar_frequency_per_cm": 199, "ions'_part_of_the_permittivity_33": {"linear": 52.7, "between fields of ±1 MV/cm": 53.9}}}, "monoclinic (P2₁/c)": {"mean_static_permittivity": {"r²SCAN+rVV10": 18.2, "r²SCAN": 18.6, "PBEsol": 19.1, "LDA": 18.1, "HSE06": 17.9}, "static_permittivity's_principal_values": {"r²SCAN+rVV10": [15.4, 18.8, 20.4], "r²SCAN": [15.8, 19.2, 20.8], "PBEsol": [16.1, 19.7, 21.5], "LDA": [15.2, 18.7, 20.4], "HSE06": [15.5, 18.4, 19.9]}, "mean_optical_permittivity": {"r²SCAN+rVV10": 4.65, "r²SCAN": 4.62, "PBEsol": 5.04, "LDA": 5.05, "HSE06": 4.32}, "Hill_bulk_and_shear_moduli_GPa": {"r²SCAN+rVV10": [190, 91]}, "gap_eV": {"r²SCAN+rVV10": 4.17, "r²SCAN": 4.23, "PBEsol": 3.72, "LDA": 3.67, "HSE06": 5.37}, "lattice_constants_A": {"r²SCAN+rVV10": [5.313, 5.151, 5.211], "r²SCAN": [5.341, 5.171, 5.212], "PBEsol": [5.313, 5.15, 5.202], "LDA": [5.259, 5.105, 5.167], "HSE06": [5.338, 5.174, 5.198]}, "what_explains_them_in_r²SCAN+rVV10": {"angles_deg": [90.0, 90.0, 99.2], "volume_per_cation_site_A3": 35.2, "density_g_per_cm3": 7.919, "by_element": {"Tb": {"coordination": 6.8, "bond_A": 2.285, "bader_charge_e": 2.2, "mean_born_charge_e": 3.94, "shift_against_O_pm_per_MV_per_cm": 0.52}, "Hf": {"coordination": 6.6, "bond_A": 2.123, "bader_charge_e": 2.72, "mean_born_charge_e": 5.14, "shift_against_O_pm_per_MV_per_cm": 0.54}, "Zr": {"coordination": 6.6, "bond_A": 2.138, "bader_charge_e": 2.68, "mean_born_charge_e": 5.23, "shift_against_O_pm_per_MV_per_cm": 0.54}, "O": {"coordination": 3.4, "bond_A": 2.138, "bader_charge_e": -1.35, "mean_born_charge_e": -2.59}}, "largest_shear_stress_that_the_held_shape_leaves_GPa": 0.4, "vacancies'_and_guest_anions'_sites": [{"what": "anion vacancy", "bonded_sites": ["Hf", "Hf", "Zr"], "nearest_dopant_A": 3.6}], "effective_polar_frequency_per_cm": 343, "ions'_part_of_the_permittivity_33": {"linear": 14.1, "between fields of ±1 MV/cm": 14.1}}}}, "changes": {"from": "Hf0.5Zr0.5O2, stress-free", "the polar phase's mean static permittivity": {"r²SCAN+rVV10": 0.1, "r²SCAN": 0.2, "PBEsol": 0.1, "LDA": 0.2, "HSE06": 0.2, "methods_agree_on_the_sign": "too close to tell"}, "the polar phase's e33, in C/m²": {"r²SCAN+rVV10": 0.03, "r²SCAN": 0.06, "PBEsol": 0.07, "LDA": 0.04, "HSE06": 0.1, "methods_agree_on_the_sign": "yes"}, "the polar phase's d33 with its plane clamped, in pm/V": {"r²SCAN+rVV10": -0.16, "r²SCAN": -0.02, "PBEsol": -0.01, "LDA": -0.08, "HSE06": 0.09, "methods_agree_on_the_sign": "no"}, "the tetragonal phase's mean static permittivity": {"r²SCAN+rVV10": -13.0, "r²SCAN": -15.2, "PBEsol": -14.0, "LDA": -7.7, "HSE06": -10.9, "methods_agree_on_the_sign": "yes"}, "the monoclinic phase's mean static permittivity": {"r²SCAN+rVV10": -0.3, "r²SCAN": -0.2, "PBEsol": -0.3, "LDA": -0.4, "HSE06": -0.2, "methods_agree_on_the_sign": "too close to tell"}}, "r²SCAN+rVV10_structure_of_the_polar_phase": {"cell_A": [[10.533, 0.0, 0.0], [0.0, 10.114, 0.0], [0.0, 0.0, 10.186]], "fractional_positions": {"Tb": "0.9889 0.9954 0.9973; 0.7634 0.4895 0.7436", "Hf": "0.9845 0.9902 0.5012; 0.0192 0.7584 0.2499; 0.9846 0.4904 0.4966; 0.0150 0.2588 0.7496; 0.7357 0.7594 0.4971; 0.7340 0.2558 0.4982; 0.4982 0.7631 0.7407; 0.5145 0.7584 0.2485; 0.4858 0.4899 0.0037; 0.4867 0.4879 0.5038; 0.5155 0.2558 0.7514; 0.2666 0.9910 0.2483; 0.2354 0.7566 0.9997; 0.2329 0.7581 0.4974; 0.2334 0.2618 0.0036", "Zr": "0.0176 0.7551 0.7482; 0.9859 0.4906 0.0002; 0.0174 0.2599 0.2508; 0.7650 0.9878 0.7459; 0.7676 0.9943 0.2555; 0.7401 0.7674 0.0179; 0.7659 0.4917 0.2508; 0.7347 0.2583 0.0018; 0.4839 0.9920 0.9973; 0.4836 0.9935 0.4974; 0.5150 0.2589 0.2503; 0.2596 0.9927 0.7502; 0.2675 0.4881 0.7504; 0.2681 0.4925 0.2525; 0.2337 0.2567 0.5000", "O": "0.8566 0.8462 0.8710; 0.8834 0.8515 0.6231; 0.8693 0.8547 0.3776; 0.8795 0.8502 0.1337; 0.9360 0.5930 0.8225; 0.8246 0.5932 0.5535; 0.9378 0.5876 0.3123; 0.8118 0.5871 0.0588; 0.8731 0.3437 0.8772; 0.8849 0.3518 0.6208; 0.8652 0.3559 0.3755; 0.8841 0.3600 0.1272; 0.9295 0.0868 0.7987; 0.8123 0.0832 0.5609; 0.9359 0.0902 0.3221; 0.8102 0.0947 0.0798; 0.6138 0.8589 0.8736; 0.6286 0.8882 0.6244; 0.6148 0.8906 0.3756; 0.6318 0.8998 0.1277; 0.5846 0.6445 0.5955; 0.6850 0.6631 0.3186; 0.5715 0.6572 0.0729; 0.6121 0.3885 0.8780; 0.6274 0.3801 0.6196; 0.6176 0.3959 0.3750; 0.6330 0.3937 0.1263; 0.6771 0.1485 0.8265; 0.5673 0.1532 0.5738; 0.6807 0.1601 0.3233; 0.5619 0.1603 0.0706; 0.3622 0.8555 0.8714; 0.3787 0.8564 0.6190; 0.3646 0.8545 0.3707; 0.3872 0.8554 0.1212; 0.4501 0.5911 0.8258; 0.3275 0.5963 0.5759; 0.4374 0.5931 0.3277; 0.3218 0.5922 0.0730; 0.3670 0.3553 0.8756; 0.3846 0.3544 0.6259; 0.3689 0.3577 0.3776; 0.3829 0.3557 0.1260; 0.4323 0.0857 0.8168; 0.3157 0.0903 0.5703; 0.4334 0.0896 0.3192; 0.3162 0.0887 0.0682; 0.1210 0.8834 0.8682; 0.1330 0.8932 0.6204; 0.1165 0.8947 0.3747; 0.1418 0.8868 0.1287; 0.1898 0.6536 0.8221; 0.0732 0.6552 0.5692; 0.1847 0.6594 0.3221; 0.0667 0.6616 0.0691; 0.1186 0.3925 0.8757; 0.1343 0.3937 0.6262; 0.1181 0.3945 0.3758; 0.1370 0.4022 0.1263; 0.1782 0.1562 0.8276; 0.0669 0.1588 0.5697; 0.1863 0.1591 0.3203; 0.0718 0.1740 0.0768"}}, "notes_on_the_results": {"doubts": ["The methods disagree widely on the tetragonal phase's mean static permittivity: from 38.5 to 62.1."]}, "run_times": ["one phase's search with PET-MAD, and its r²SCAN+rVV10 relaxations in our DFT code, 6 runs (95 atoms): 468 to 1,676 s each on 8 vCPUs (AMD EPYC, Intel Xeon).", "r²SCAN+rVV10 relaxations and responses to fields and strains, for 3 phases, in our DFT code (95 atoms): 4,171 s on 16 vCPUs (Intel Xeon 6975P-C).", "the phases relaxed again in r²SCAN, in our DFT code, with steps from PET-MAD (95 atoms): 173 s on 8 vCPUs (AMD EPYC).", "r²SCAN relaxations and responses to fields and strains, for 3 phases, in our DFT code (95 atoms): 2,727 s on 16 vCPUs (Intel Xeon).", "the phases relaxed again in PBEsol, in our DFT code, with steps from PET-MAD (95 atoms): 169 s on 8 vCPUs (AMD EPYC).", "PBEsol relaxations and responses to fields and strains, for 3 phases, in our DFT code (95 atoms): 1,697 s on 16 vCPUs (Intel Xeon).", "the phases relaxed again in LDA, in our DFT code, with steps from PET-MAD (95 atoms): 284 s on 8 vCPUs (Intel Xeon).", "LDA relaxations and responses to fields and strains, for 3 phases, in our DFT code (95 atoms): 982 s on 16 vCPUs (AMD EPYC).", "HSE06 relaxations and responses to fields and strains, for 3 phases, in our DFT code (95 atoms): 473 s on one H100."]}